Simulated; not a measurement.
{"formula": "RhPd2Zn5", "space_group": "I4/mmm", "property": "orbital make-up of the electronic states", "method": {"name": "r²SCAN, with Löwdin's projections of the states", "program": "our DFT code", "known_error": "In our tests on 61 crystals, our DFT code and VASP agreed within 0.05 eV on a centre and 1 point on a share nine times in ten, but another choice of orbitals often changes a share by 10 to 60% of itself, and typically moves a centre by 0.1 eV, or by 0.3 for an early metal's d and 0.7 for a metal's p."}, "notes": ["Our DFT code projects the states on free atoms' orbitals, made orthogonal by Löwdin's method, and our own script averages over energy, so counts and shares are approximate.", "A shell's centre is the mean energy of the middle 80% of its filled states, over all its element's atoms, and its marks are the means around their 10% and 90% points. Its count includes its share of the bonds, so a formally empty shell has one too.", "In our tests against measurement (in arXiv:1505.05245 and arXiv:2007.11150), r²SCAN put the d states of Zn and Cd 1.6 to 3.2 eV too high.", "Energies are from the Fermi level, and states are counted down to −12 eV, or −17 for Zn 3d. A shell may have gaps between its marks, so its centre is a mean and needn't be a level. Weight in a distant band can pull a mark far out, and the centre too.", "Densities of states are of both spins, and are converged to about 5%, except beside narrow peaks and in dips. Those at the Fermi level are averaged over about 0.1 eV, so beside a steep edge they take in its tail."], "caution": "Some of these results are doubtful; see the notes after them.", "values": {"filled_shells": {"Rh 4d": {"electrons_per_atom": 8.9, "centre_eV": -2.38, "lower_mark_eV": -4.7, "upper_mark_eV": -1.1}, "Pd 4d": {"electrons_per_atom": 9.5, "centre_eV": -3.24, "lower_mark_eV": -5.5, "upper_mark_eV": -1.7}, "Zn 3d": {"electrons_per_atom": 10.0, "centre_eV": -7.54, "lower_mark_eV": -8.1, "upper_mark_eV": -6.9}}, "states_at_the_fermi_level_per_eV_per_atom": 0.23, "mean_states_per_eV_per_atom_in_ranges_from_the_fermi_level": {"−1.5 to 0 eV": 0.44, "−0.3 to 0 eV": 0.29, "0 to 0.3 eV": 0.22, "0 to 1.5 eV": 0.28}, "shares_at_the_fermi_level_percent": {"Rh 4d": 20, "Pd 4d": 11, "Zn 3d": 2, "the rest": 67}, "states_at_the_fermi_level_per_eV_per_atom_of_its_element": {"Rh 4d": 0.38, "Pd 4d": 0.11, "Zn 3d": 0.007}}, "structure": {"cell": {"a": 3.883, "c": 14.625}, "sites": [["Rh", "2a", 0, 0, 0], ["Pd", "4e", 0, 0, 0.246], ["Zn", "2b", 0, 0, 0.5], ["Zn", "8g", 0, 0.5, 0.1269]], "relaxed_in": "r²SCAN", "starting_structure": "a calculated one from the Alexandria database"}, "ground_state": {"method": "r²SCAN", "program": "our DFT code", "energy_above_hull_meV_per_atom": 40, "magnetic_order": "none"}, "notes_on_the_results": {"notes": ["Within 1.5 eV of the Fermi level the density of states, per eV and atom and averaged over about 0.1 eV, is highest (0.89) at the lower end of that range. Within 1.5 eV of the Fermi level it is lowest (0.22) at +0.15 eV.", "The rest of the states lies in shells that aren't named, such as most elements' outer s, or in no orbital, as between the atoms. At the Fermi level it is so large that the named shells are a poor description. Most metals' empty p shells aren't projected on, so their neighbours' counts and shares take in part of that weight."]}, "run_times": {"this_property": ["Our DFT code, r²SCAN single point with density of states (8 atoms, 10×10×10 k-mesh, 18×18×18 k-mesh for the density of states): 27 s on 16 vCPUs (AMD EPYC)."]}}